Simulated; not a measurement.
{"material": "amorphous Ho₀.₇Al₀.₃O₁.₅ on GaN", "family": "amorphous insulators on GaN and silicon carbide", "design": {"channel": "GaN", "host": "Ho", "guest": "Al", "share": 0.3, "nitrogen": 0}, "what": "one periodic stack of amorphous Ho₀.₇Al₀.₃O₁.₅ and GaN(0001), with two interfaces", "formula": "Al13Ga120Ho31H18N120O75", "method": "Quenched from the melt with the learned potential PET-MAD, and partly relaxed in r²SCAN (our DFT code) with the channel's inner planes held. The barriers use this stack's line-up, HSE06 edges for the channel, and dielectric-dependent PBE0 edges for the vibrating glass. The channel is two mirrored halves, whose backs are capped with hydrogen and face each other across a gap.", "check_against_measurements": {"summary": "Barriers for holes were compared with 18 photoemission values from three groups, mostly of simple oxides on GaN. A change of insulator within one group's values was 0.63 eV off, against 1.03 eV for predicting no change, but among the metal oxides alone it was hardly better than predicting no change. Barriers for electrons failed the same check (1.6 eV off, no better than no change), and oxynitrides, the interface's own dipole and the other properties are unchecked.", "properties": {"barrier for holes": {"bar": "missed, with an error in a change of 0.63 eV, where 0.5 was allowed and predicting no change gives 1.03", "least_change_taken_as_resolved": "0.65 eV"}}, "failed": {"barrier for electrons": "an error in a change of 1.63 eV, against a bar of 0.50 and 1.60 for predicting no change"}}, "known_limit": "Against 12 measured cases on GaN and SiC, ten of this method's conduction edges were within about 0.8 eV, as often high as low. MgO's was about 3 eV too low, and that of an oxide of Al and Ti 1.5 eV too high. So a change in the barrier for electrons between insulators was no better than predicting none. Where our DFT code holds a lanthanide's 4f shell in the core, it uses pslibrary's PAW files with an added f projector. That projector was set by agreement with VASP, so a repeat in VASP isn't wholly independent.", "caveats": ["The learned potential treated Ho as Y. DFT has Ho with its 4f shell in the core, so the edges leave out any 4f levels.", "By our own rule, a cell is partly crystallised if its cations' strongest Bragg peak is over half a perfect crystal's. Glassy ones have 0.15 to 0.4 of it, and some lie between.", "The hybrid's gaps of these glasses can miss those of real films by about 2 eV either way. Silica's is 9.9 eV against a measured 8.9 (Afanas'ev and Stesmans, 2000), and MgO's barriers on GaN are 2.3 eV for holes and 0.1 for electrons, against a measured 1.2 and 2.8 (Supardan and colleagues, 2019)."], "quench_ps": 13.8, "partly_crystallised": false, "strongest_bragg_peak_of_the_cations": 0.204, "barriers_ev": {"electrons": 1.498, "holes": 1.415}, "r2scan_gap_at_one_k_point_ev": 2.283, "largest_force_left_ev_angstrom": 0.108, "structure_from_learned_potential": {"lattice_angstrom": [[9.567, 5.524, 0.0], [-9.567, 5.524, 0.0], [0.0, 0.0, 47.695]], "sites_fractional": [["Ga", 0.0097, 0.5063, 0.5854], ["Ga", 0.1761, 0.8413, 0.5865], ["Ga", 0.0122, 0.0095, 0.5899], ["Ga", 0.1767, 0.3399, 0.5906], ["Ga", 0.3372, 0.6717, 0.5885], ["Ga", 0.3439, 0.1723, 0.5877], ["Ga", 0.5059, 0.5052, 0.5864], ["Ga", 0.6761, 0.8381, 0.5896], ["Ga", 0.5113, 0.9994, 0.5906], ["Ga", 0.6765, 0.3403, 0.589], ["Ga", 0.8435, 0.672, 0.5881], ["Ga", 0.8408, 0.1753, 0.5868], ["N", 0.1754, 0.6745, 0.5733], ["N", 0.3462, 0.0049, 0.5752], ["N", 0.1757, 0.1728, 0.5753], ["N", 0.3386, 0.5065, 0.5748], ["N", 0.508, 0.8343, 0.5758], ["N", 0.5097, 0.3399, 0.5746], ["N", 0.6767, 0.6732, 0.5746], ["N", 0.8419, 0.0053, 0.5759], ["N", 0.6702, 0.1694, 0.575], ["N", 0.8408, 0.5058, 0.5744], ["N", 0.0074, 0.8413, 0.5751], ["N", 0.0109, 0.3388, 0.5743], ["Ga", 0.1682, 0.6678, 0.5331], ["Ga", 0.3358, 0.0009, 0.5341], ["Ga", 0.1675, 0.1676, 0.5344], ["Ga", 0.3331, 0.5005, 0.534], ["Ga", 0.5011, 0.8336, 0.5344], ["Ga", 0.5015, 0.3341, 0.5338], ["Ga", 0.6681, 0.668, 0.5339], ["Ga", 0.8345, 0.0001, 0.5344], ["Ga", 0.6663, 0.1667, 0.5342], ["Ga", 0.8335, 0.5005, 0.5336], ["Ga", 0.0006, 0.8346, 0.534], ["Ga", 0.0021, 0.3337, 0.5337], ["N", 0.0, 0.5, 0.5204], ["N", 0.1667, 0.8333, 0.5204], ["N", 0.0, 0.0, 0.5204], ["N", 0.1667, 0.3333, 0.5204], ["N", 0.3333, 0.6667, 0.5204], ["N", 0.3333, 0.1667, 0.5204], ["N", 0.5, 0.5, 0.5204], ["N", 0.6667, 0.8333, 0.5204], ["N", 0.5, 0.0, 0.5204], ["N", 0.6667, 0.3333, 0.5204], ["N", 0.8333, 0.6667, 0.5204], ["N", 0.8333, 0.1667, 0.5204], ["Ga", 0.0, 0.5, 0.4794], ["Ga", 0.1667, 0.8333, 0.4794], ["Ga", 0.0, 0.0, 0.4794], ["Ga", 0.1667, 0.3333, 0.4794], ["Ga", 0.3333, 0.6667, 0.4794], ["Ga", 0.3333, 0.1667, 0.4794], ["Ga", 0.5, 0.5, 0.4794], ["Ga", 0.6667, 0.8333, 0.4794], ["Ga", 0.5, 0.0, 0.4794], ["Ga", 0.6667, 0.3333, 0.4794], ["Ga", 0.8333, 0.6667, 0.4794], ["Ga", 0.8333, 0.1667, 0.4794], ["N", 0.1667, 0.6667, 0.4659], ["N", 0.3333, 1.0, 0.4659], ["N", 0.1667, 0.1667, 0.4659], ["N", 0.3333, 0.5, 0.4659], ["N", 0.5, 0.8333, 0.4659], ["N", 0.5, 0.3333, 0.4659], ["N", 0.6667, 0.6667, 0.4659], ["N", 0.8333, 1.0, 0.4659], ["N", 0.6667, 0.1667, 0.4659], ["N", 0.8333, 0.5, 0.4659], ["N", 0.0, 0.8333, 0.4659], ["N", 1.0, 0.3333, 0.4659], ["Ga", 0.1667, 0.6667, 0.4249], ["Ga", 0.3333, 1.0, 0.4249], ["Ga", 0.1667, 0.1667, 0.4249], ["Ga", 0.3333, 0.5, 0.4249], ["Ga", 0.5, 0.8333, 0.4249], ["Ga", 0.5, 0.3333, 0.4249], ["Ga", 0.6667, 0.6667, 0.4249], ["Ga", 0.8333, 1.0, 0.4249], ["Ga", 0.6667, 0.1667, 0.4249], ["Ga", 0.8333, 0.5, 0.4249], ["Ga", 0.0, 0.8333, 0.4249], ["Ga", 1.0, 0.3333, 0.4249], ["N", 0.0, 0.5, 0.4115], ["N", 0.1667, 0.8333, 0.4115], ["N", 0.0, 0.0, 0.4115], ["N", 0.1667, 0.3333, 0.4115], ["N", 0.3333, 0.6667, 0.4115], ["N", 0.3333, 0.1667, 0.4115], ["N", 0.5, 0.5, 0.4115], ["N", 0.6667, 0.8333, 0.4115], ["N", 0.5, 0.0, 0.4115], ["N", 0.6667, 0.3333, 0.4115], ["N", 0.8333, 0.6667, 0.4115], ["N", 0.8333, 0.1667, 0.4115], ["Ga", 0.0, 0.5, 0.3705], ["Ga", 0.1667, 0.8333, 0.3705], ["Ga", 0.0, 0.0, 0.3705], ["Ga", 0.1667, 0.3333, 0.3705], ["Ga", 0.3333, 0.6667, 0.3705], ["Ga", 0.3333, 0.1667, 0.3705], ["Ga", 0.5, 0.5, 0.3705], ["Ga", 0.6667, 0.8333, 0.3705], ["Ga", 0.5, 0.0, 0.3705], ["Ga", 0.6667, 0.3333, 0.3705], ["Ga", 0.8333, 0.6667, 0.3705], ["Ga", 0.8333, 0.1667, 0.3705], ["N", 0.1667, 0.6667, 0.357], ["N", 0.3333, 1.0, 0.357], ["N", 0.1667, 0.1667, 0.357], ["N", 0.3333, 0.5, 0.357], ["N", 0.5, 0.8333, 0.357], ["N", 0.5, 0.3333, 0.357], ["N", 0.6667, 0.6667, 0.357], ["N", 0.8333, 1.0, 0.357], ["N", 0.6667, 0.1667, 0.357], ["N", 0.8333, 0.5, 0.357], ["N", 0.0, 0.8333, 0.357], ["N", 1.0, 0.3333, 0.357], ["H", 0.3333, 1.0, 0.3356], ["H", 0.1667, 0.1667, 0.3356], ["H", 0.3333, 0.5, 0.3356], ["H", 0.5, 0.8333, 0.3356], ["H", 0.6667, 0.6667, 0.3356], ["H", 0.6667, 0.1667, 0.3356], ["H", 0.8333, 0.5, 0.3356], ["H", 0.0, 0.8333, 0.3356], ["H", 1.0, 0.3333, 0.3356], ["Ga", 0.9956, 0.4999, 0.9995], ["Ga", 0.1552, 0.8292, 0.001], ["Ga", 0.9996, 0.9984, 0.0026], ["Ga", 0.1559, 0.3277, 0.9995], ["Ga", 0.3221, 0.6583, 0.9956], ["Ga", 0.3281, 0.1696, 0.9983], ["Ga", 0.4946, 0.5033, 0.9982], ["Ga", 0.6657, 0.84, 0.9994], ["Ga", 0.4942, 0.9976, 0.007], ["Ga", 0.6647, 0.3355, 0.0019], ["Ga", 0.8252, 0.6668, 0.9988], ["Ga", 0.8308, 0.168, 0.0032], ["N", 0.1637, 0.6655, 0.0127], ["N", 0.3267, 1.0, 0.0125], ["N", 0.1653, 0.1667, 0.0142], ["N", 0.3262, 0.4976, 0.0121], ["N", 0.49, 0.8273, 0.0123], ["N", 0.4964, 0.3359, 0.0126], ["N", 0.6599, 0.6689, 0.0129], ["N", 0.8322, 0.0016, 0.0145], ["N", 0.66, 0.1653, 0.015], ["N", 0.8309, 0.5035, 0.0135], ["N", 0.9912, 0.8289, 0.0151], ["N", 0.9962, 0.3364, 0.0148], ["Ga", 0.1668, 0.6658, 0.0537], ["Ga", 0.3306, 0.0004, 0.0548], ["Ga", 0.167, 0.1674, 0.0546], ["Ga", 0.3326, 0.4998, 0.0533], ["Ga", 0.4983, 0.8297, 0.0544], ["Ga", 0.4991, 0.3342, 0.0539], ["Ga", 0.6661, 0.6664, 0.0538], ["Ga", 0.8332, 0.9996, 0.0549], ["Ga", 0.6672, 0.1678, 0.0559], ["Ga", 0.8344, 0.5018, 0.0543], ["Ga", 0.9982, 0.8321, 0.0551], ["Ga", 0.0009, 0.3348, 0.0549], ["N", 0.0, 0.5, 0.0679], ["N", 0.1667, 0.8333, 0.0679], ["N", 0.0, 0.0, 0.0679], ["N", 0.1667, 0.3333, 0.0679], ["N", 0.3333, 0.6667, 0.0679], ["N", 0.3333, 0.1667, 0.0679], ["N", 0.5, 0.5, 0.0679], ["N", 0.6667, 0.8333, 0.0679], ["N", 0.5, 0.0, 0.0679], ["N", 0.6667, 0.3333, 0.0679], ["N", 0.8333, 0.6667, 0.0679], ["N", 0.8333, 0.1667, 0.0679], ["Ga", 0.0, 0.5, 0.1089], ["Ga", 0.1667, 0.8333, 0.1089], ["Ga", 0.0, 0.0, 0.1089], ["Ga", 0.1667, 0.3333, 0.1089], ["Ga", 0.3333, 0.6667, 0.1089], ["Ga", 0.3333, 0.1667, 0.1089], ["Ga", 0.5, 0.5, 0.1089], ["Ga", 0.6667, 0.8333, 0.1089], ["Ga", 0.5, 0.0, 0.1089], ["Ga", 0.6667, 0.3333, 0.1089], ["Ga", 0.8333, 0.6667, 0.1089], ["Ga", 0.8333, 0.1667, 0.1089], ["N", 0.1667, 0.6667, 0.1223], ["N", 0.3333, 1.0, 0.1223], ["N", 0.1667, 0.1667, 0.1223], ["N", 0.3333, 0.5, 0.1223], ["N", 0.5, 0.8333, 0.1223], ["N", 0.5, 0.3333, 0.1223], ["N", 0.6667, 0.6667, 0.1223], ["N", 0.8333, 1.0, 0.1223], ["N", 0.6667, 0.1667, 0.1223], ["N", 0.8333, 0.5, 0.1223], ["N", 0.0, 0.8333, 0.1223], ["N", 1.0, 0.3333, 0.1223], ["Ga", 0.1667, 0.6667, 0.1634], ["Ga", 0.3333, 1.0, 0.1634], ["Ga", 0.1667, 0.1667, 0.1634], ["Ga", 0.3333, 0.5, 0.1634], ["Ga", 0.5, 0.8333, 0.1634], ["Ga", 0.5, 0.3333, 0.1634], ["Ga", 0.6667, 0.6667, 0.1634], ["Ga", 0.8333, 1.0, 0.1634], ["Ga", 0.6667, 0.1667, 0.1634], ["Ga", 0.8333, 0.5, 0.1634], ["Ga", 0.0, 0.8333, 0.1634], ["Ga", 1.0, 0.3333, 0.1634], ["N", 0.0, 0.5, 0.1768], ["N", 0.1667, 0.8333, 0.1768], ["N", 0.0, 0.0, 0.1768], ["N", 0.1667, 0.3333, 0.1768], ["N", 0.3333, 0.6667, 0.1768], ["N", 0.3333, 0.1667, 0.1768], ["N", 0.5, 0.5, 0.1768], ["N", 0.6667, 0.8333, 0.1768], ["N", 0.5, 0.0, 0.1768], ["N", 0.6667, 0.3333, 0.1768], ["N", 0.8333, 0.6667, 0.1768], ["N", 0.8333, 0.1667, 0.1768], ["Ga", 0.0, 0.5, 0.2178], ["Ga", 0.1667, 0.8333, 0.2178], ["Ga", 0.0, 0.0, 0.2178], ["Ga", 0.1667, 0.3333, 0.2178], ["Ga", 0.3333, 0.6667, 0.2178], ["Ga", 0.3333, 0.1667, 0.2178], ["Ga", 0.5, 0.5, 0.2178], ["Ga", 0.6667, 0.8333, 0.2178], ["Ga", 0.5, 0.0, 0.2178], ["Ga", 0.6667, 0.3333, 0.2178], ["Ga", 0.8333, 0.6667, 0.2178], ["Ga", 0.8333, 0.1667, 0.2178], ["N", 0.1667, 0.6667, 0.2312], ["N", 0.3333, 1.0, 0.2312], ["N", 0.1667, 0.1667, 0.2312], ["N", 0.3333, 0.5, 0.2312], ["N", 0.5, 0.8333, 0.2312], ["N", 0.5, 0.3333, 0.2312], ["N", 0.6667, 0.6667, 0.2312], ["N", 0.8333, 1.0, 0.2312], ["N", 0.6667, 0.1667, 0.2312], ["N", 0.8333, 0.5, 0.2312], ["N", 0.0, 0.8333, 0.2312], ["N", 1.0, 0.3333, 0.2312], ["H", 0.3333, 1.0, 0.2526], ["H", 0.1667, 0.1667, 0.2526], ["H", 0.3333, 0.5, 0.2526], ["H", 0.5, 0.8333, 0.2526], ["H", 0.6667, 0.6667, 0.2526], ["H", 0.6667, 0.1667, 0.2526], ["H", 0.8333, 0.5, 0.2526], ["H", 0.0, 0.8333, 0.2526], ["H", 1.0, 0.3333, 0.2526], ["O", 0.5222, 0.5339, 0.6244], ["Ho", 0.8571, 0.0422, 0.6518], ["O", 0.1059, 0.1603, 0.9136], ["O", 0.1197, 0.2944, 0.9623], ["O", 0.7444, 0.4288, 0.8004], ["O", 0.9701, 0.0137, 0.8506], ["O", 0.6694, 0.8746, 0.9621], ["O", 0.556, 0.4526, 0.7386], ["O", 0.2619, 0.171, 0.7344], ["O", 0.7255, 0.3108, 0.685], ["O", 0.0574, 0.5898, 0.8424], ["O", 0.0202, 0.1532, 0.799], ["O", 0.0839, 0.6672, 0.6727], ["Ho", 0.242, 0.0682, 0.9181], ["Ho", 0.8379, 0.009, 0.7706], ["Ho", 0.2558, 0.4277, 0.9308], ["O", 0.2585, 0.7872, 0.802], ["O", 0.8534, 0.1928, 0.6248], ["Ho", 0.3552, 0.0533, 0.7116], ["O", 0.2099, 0.3525, 0.6283], ["O", 0.3403, 0.1805, 0.96], ["Ho", 0.4995, 0.4932, 0.8678], ["O", 0.1168, 0.8392, 0.8594], ["O", 0.8241, 0.1823, 0.9655], ["Ho", 0.241, 0.2072, 0.6565], ["Ho", 0.1321, 0.2272, 0.87], ["Ho", 0.128, 0.8509, 0.7809], ["Ho", 0.0341, 0.6407, 0.7184], ["O", 0.1678, 0.8277, 0.6252], ["O", 0.8127, 0.6842, 0.9601], ["O", 0.6256, 0.6115, 0.6735], ["Al", 0.9387, 0.3892, 0.8902], ["Al", 0.0206, 0.0115, 0.8158], ["O", 0.1871, 0.026, 0.8146], ["Al", 0.3783, 0.3376, 0.7496], ["O", 0.2731, 0.3841, 0.685], ["O", 0.9986, 0.4343, 0.7312], ["Ho", 0.1222, 0.3327, 0.7176], ["O", 0.4015, 0.3273, 0.7862], ["Al", 0.163, 0.679, 0.6392], ["O", 0.9774, 0.4853, 0.9603], ["Ho", 0.9242, 0.8381, 0.8788], ["O", 0.4954, 0.6734, 0.8952], ["Al", 0.4249, 0.7638, 0.8766], ["O", 0.7859, 0.1976, 0.7626], ["O", 0.0313, 0.5263, 0.6237], ["Ho", 0.2204, 0.3502, 0.7981], ["Ho", 0.9264, 0.4194, 0.7765], ["O", 0.5474, 0.9382, 0.8667], ["Ho", 0.526, 0.1698, 0.6498], ["O", 0.266, 0.4087, 0.7528], ["Ho", 0.4736, 0.9148, 0.8197], ["Ho", 0.8863, 0.3654, 0.6509], ["O", 0.6801, 0.9887, 0.682], ["Ho", 0.6279, 0.439, 0.6965], ["O", 0.1585, 0.0129, 0.6832], ["O", 0.5519, 0.0697, 0.7312], ["O", 0.8222, 0.3181, 0.8614], ["O", 0.4921, 0.5101, 0.959], ["Al", 0.5077, 0.9, 0.6633], ["O", 0.8114, 0.2805, 0.915], ["O", 0.097, 0.3885, 0.8956], ["O", 0.3646, 0.1749, 0.6257], ["Ho", 0.0274, 0.9774, 0.7191], ["Al", 0.827, 0.3268, 0.9499], ["O", 0.356, 0.6944, 0.8417], ["Al", 0.6798, 0.6665, 0.6383], ["O", 0.6942, 0.8306, 0.6292], ["O", 0.2896, 0.6307, 0.957], ["O", 0.8379, 0.6812, 0.6278], ["O", 0.4256, 0.065, 0.8425], ["O", 0.2687, 0.7394, 0.8938], ["Ho", 0.7748, 0.1806, 0.712], ["O", 0.5862, 0.3519, 0.8545], ["O", 0.6999, 0.3427, 0.6272], ["Ho", 0.3727, 0.5448, 0.6539], ["O", 0.0067, 0.985, 0.9642], ["Ho", 0.763, 0.6266, 0.7586], ["O", 0.9683, 0.6356, 0.767], ["O", 0.1243, 0.482, 0.7989], ["O", 0.8776, 0.8876, 0.6825], ["O", 0.4404, 0.245, 0.6829], ["Ho", 0.0213, 0.8411, 0.654], ["Al", 0.9645, 0.8288, 0.9456], ["Ho", 0.5203, 0.3341, 0.938], ["O", 0.4728, 0.1554, 0.9116], ["O", 0.8278, 0.6066, 0.7172], ["Al", 0.1191, 0.6927, 0.8728], ["O", 0.3039, 0.3791, 0.8425], ["Al", 0.6037, 0.0732, 0.7657], ["O", 0.0305, 0.0219, 0.6298], ["Ho", 0.924, 0.0907, 0.9399], ["O", 0.4935, 0.0865, 0.7891], ["O", 0.1503, 0.8691, 0.7347], ["Ho", 0.5137, 0.2613, 0.8113], ["Ho", 0.5966, 0.1594, 0.8771], ["O", 0.241, 0.1114, 0.8739], ["O", 0.3155, 0.6785, 0.6282], ["O", 0.1134, 0.8097, 0.9638], ["Ho", 0.6657, 0.7912, 0.6999], ["O", 0.9316, 0.8743, 0.7908], ["O", 0.8448, 0.8686, 0.9192], ["Ho", 0.1331, 0.6712, 0.9345], ["O", 0.9503, 0.1177, 0.7315], ["O", 0.0671, 0.8431, 0.9152], ["Al", 0.1999, 0.6294, 0.8207], ["O", 0.985, 0.5695, 0.8958], ["Ho", 0.633, 0.7156, 0.9346], ["Al", 0.2475, 0.0067, 0.8478], ["O", 0.4606, 0.7379, 0.6789], ["O", 0.4043, 0.3868, 0.9063], ["O", 0.7742, 0.8193, 0.7415], ["O", 0.9477, 0.2406, 0.6801], ["O", 0.6847, 0.3369, 0.9636], ["O", 0.7495, 0.6396, 0.8653], ["Ho", 0.8123, 0.4968, 0.8445], ["O", 0.415, 0.9758, 0.6766], ["O", 0.538, 0.9889, 0.6293], ["O", 0.6235, 0.9414, 0.7844]]}, "structure_after_r2scan": {"lattice_angstrom": [[9.567, 5.524, 0.0], [-9.567, 5.524, 0.0], [0.0, 0.0, 47.695]], "sites_fractional": [["Ga", 0.006, 0.5028, 0.5859], ["Ga", 0.172, 0.8376, 0.5869], ["Ga", 0.0081, 0.0061, 0.5902], ["Ga", 0.1738, 0.3364, 0.5904], ["Ga", 0.3328, 0.6677, 0.5889], ["Ga", 0.3399, 0.1688, 0.588], ["Ga", 0.5022, 0.5021, 0.5863], ["Ga", 0.6726, 0.8347, 0.5895], ["Ga", 0.508, 0.9963, 0.5907], ["Ga", 0.6726, 0.3359, 0.5888], ["Ga", 0.8394, 0.6686, 0.5882], ["Ga", 0.8374, 0.1717, 0.5869], ["N", 0.1716, 0.6711, 0.5736], ["N", 0.3426, 0.0014, 0.5755], ["N", 0.1722, 0.1691, 0.5753], ["N", 0.3355, 0.5039, 0.5747], ["N", 0.5042, 0.8309, 0.576], ["N", 0.5059, 0.3365, 0.5747], ["N", 0.6734, 0.6702, 0.5746], ["N", 0.8387, 0.0021, 0.5759], ["N", 0.6672, 0.1658, 0.5748], ["N", 0.8376, 0.5027, 0.5746], ["N", 0.0039, 0.8382, 0.5753], ["N", 0.0078, 0.336, 0.5745], ["Ga", 0.1678, 0.6674, 0.5333], ["Ga", 0.3354, 0.0005, 0.5343], ["Ga", 0.1671, 0.1671, 0.5344], ["Ga", 0.3327, 0.5004, 0.5341], ["Ga", 0.5005, 0.8331, 0.5346], ["Ga", 0.501, 0.3336, 0.5339], ["Ga", 0.6678, 0.6677, 0.5339], ["Ga", 0.8342, 0.9998, 0.5345], ["Ga", 0.6658, 0.1661, 0.5341], ["Ga", 0.8333, 0.5003, 0.5338], ["Ga", 0.0002, 0.8344, 0.5342], ["Ga", 0.0018, 0.3335, 0.5338], ["N", 0.0, 0.5, 0.5204], ["N", 0.1667, 0.8333, 0.5204], ["N", 0.0, 0.0, 0.5204], ["N", 0.1667, 0.3333, 0.5204], ["N", 0.3333, 0.6667, 0.5204], ["N", 0.3333, 0.1667, 0.5204], ["N", 0.5, 0.5, 0.5204], ["N", 0.6667, 0.8333, 0.5204], ["N", 0.5, 0.0, 0.5204], ["N", 0.6667, 0.3333, 0.5204], ["N", 0.8333, 0.6667, 0.5204], ["N", 0.8333, 0.1667, 0.5204], ["Ga", 0.0, 0.5, 0.4794], ["Ga", 0.1667, 0.8333, 0.4794], ["Ga", 0.0, 0.0, 0.4794], ["Ga", 0.1667, 0.3333, 0.4794], ["Ga", 0.3333, 0.6667, 0.4794], ["Ga", 0.3333, 0.1667, 0.4794], ["Ga", 0.5, 0.5, 0.4794], ["Ga", 0.6667, 0.8333, 0.4794], ["Ga", 0.5, 0.0, 0.4794], ["Ga", 0.6667, 0.3333, 0.4794], ["Ga", 0.8333, 0.6667, 0.4794], ["Ga", 0.8333, 0.1667, 0.4794], ["N", 0.1667, 0.6667, 0.4659], ["N", 0.3333, 1.0, 0.4659], ["N", 0.1667, 0.1667, 0.4659], ["N", 0.3333, 0.5, 0.4659], ["N", 0.5, 0.8333, 0.4659], ["N", 0.5, 0.3333, 0.4659], ["N", 0.6667, 0.6667, 0.4659], ["N", 0.8333, 1.0, 0.4659], ["N", 0.6667, 0.1667, 0.4659], ["N", 0.8333, 0.5, 0.4659], ["N", 0.0, 0.8333, 0.4659], ["N", 1.0, 0.3333, 0.4659], ["Ga", 0.1667, 0.6667, 0.4249], ["Ga", 0.3333, 1.0, 0.4249], ["Ga", 0.1667, 0.1667, 0.4249], ["Ga", 0.3333, 0.5, 0.4249], ["Ga", 0.5, 0.8333, 0.4249], ["Ga", 0.5, 0.3333, 0.4249], ["Ga", 0.6667, 0.6667, 0.4249], ["Ga", 0.8333, 1.0, 0.4249], ["Ga", 0.6667, 0.1667, 0.4249], ["Ga", 0.8333, 0.5, 0.4249], ["Ga", 0.0, 0.8333, 0.4249], ["Ga", 1.0, 0.3333, 0.4249], ["N", 0.0, 0.5, 0.4115], ["N", 0.1667, 0.8333, 0.4115], ["N", 0.0, 0.0, 0.4115], ["N", 0.1667, 0.3333, 0.4115], ["N", 0.3333, 0.6667, 0.4115], ["N", 0.3333, 0.1667, 0.4115], ["N", 0.5, 0.5, 0.4115], ["N", 0.6667, 0.8333, 0.4115], ["N", 0.5, 0.0, 0.4115], ["N", 0.6667, 0.3333, 0.4115], ["N", 0.8333, 0.6667, 0.4115], ["N", 0.8333, 0.1667, 0.4115], ["Ga", 0.0, 0.5, 0.3705], ["Ga", 0.1667, 0.8333, 0.3705], ["Ga", 0.0, 0.0, 0.3705], ["Ga", 0.1667, 0.3333, 0.3705], ["Ga", 0.3333, 0.6667, 0.3705], ["Ga", 0.3333, 0.1667, 0.3705], ["Ga", 0.5, 0.5, 0.3705], ["Ga", 0.6667, 0.8333, 0.3705], ["Ga", 0.5, 0.0, 0.3705], ["Ga", 0.6667, 0.3333, 0.3705], ["Ga", 0.8333, 0.6667, 0.3705], ["Ga", 0.8333, 0.1667, 0.3705], ["N", 0.1667, 0.6667, 0.357], ["N", 0.3333, 1.0, 0.357], ["N", 0.1667, 0.1667, 0.357], ["N", 0.3333, 0.5, 0.357], ["N", 0.5, 0.8333, 0.357], ["N", 0.5, 0.3333, 0.357], ["N", 0.6667, 0.6667, 0.357], ["N", 0.8333, 1.0, 0.357], ["N", 0.6667, 0.1667, 0.357], ["N", 0.8333, 0.5, 0.357], ["N", 0.0, 0.8333, 0.357], ["N", 1.0, 0.3333, 0.357], ["H", 0.3333, 1.0, 0.3356], ["H", 0.1667, 0.1667, 0.3356], ["H", 0.3333, 0.5, 0.3356], ["H", 0.5, 0.8333, 0.3356], ["H", 0.6667, 0.6667, 0.3356], ["H", 0.6667, 0.1667, 0.3356], ["H", 0.8333, 0.5, 0.3356], ["H", 0.0, 0.8333, 0.3356], ["H", 1.0, 0.3333, 0.3356], ["Ga", 0.9957, 0.4981, 0.9999], ["Ga", 0.1554, 0.828, 0.0002], ["Ga", 0.9986, 0.9966, 0.0016], ["Ga", 0.1553, 0.3263, 0.9985], ["Ga", 0.3221, 0.656, 0.9949], ["Ga", 0.3276, 0.167, 0.9981], ["Ga", 0.4944, 0.5005, 0.9973], ["Ga", 0.6631, 0.8359, 0.999], ["Ga", 0.4945, 0.996, 0.0065], ["Ga", 0.666, 0.3327, 0.0007], ["Ga", 0.8246, 0.665, 0.9983], ["Ga", 0.83, 0.1633, 0.0044], ["N", 0.1641, 0.6645, 0.0124], ["N", 0.3265, 0.9981, 0.0123], ["N", 0.1644, 0.1652, 0.0136], ["N", 0.3263, 0.4954, 0.0115], ["N", 0.489, 0.8254, 0.0124], ["N", 0.4976, 0.3336, 0.0119], ["N", 0.6592, 0.6657, 0.0125], ["N", 0.8308, 0.9961, 0.0146], ["N", 0.6597, 0.1641, 0.0151], ["N", 0.83, 0.5015, 0.0131], ["N", 0.9914, 0.8273, 0.0145], ["N", 0.9966, 0.3344, 0.0149], ["Ga", 0.1672, 0.666, 0.0535], ["Ga", 0.3305, 0.0001, 0.0546], ["Ga", 0.1666, 0.1672, 0.0542], ["Ga", 0.3325, 0.4995, 0.0529], ["Ga", 0.4981, 0.8295, 0.0542], ["Ga", 0.4995, 0.3342, 0.0534], ["Ga", 0.6658, 0.666, 0.0535], ["Ga", 0.8331, 0.9984, 0.0549], ["Ga", 0.6667, 0.1678, 0.0559], ["Ga", 0.8338, 0.5015, 0.0541], ["Ga", 0.998, 0.8319, 0.0546], ["Ga", 0.0014, 0.3349, 0.0549], ["N", 0.0, 0.5, 0.0679], ["N", 0.1667, 0.8333, 0.0679], ["N", 0.0, 0.0, 0.0679], ["N", 0.1667, 0.3333, 0.0679], ["N", 0.3333, 0.6667, 0.0679], ["N", 0.3333, 0.1667, 0.0679], ["N", 0.5, 0.5, 0.0679], ["N", 0.6667, 0.8333, 0.0679], ["N", 0.5, 0.0, 0.0679], ["N", 0.6667, 0.3333, 0.0679], ["N", 0.8333, 0.6667, 0.0679], ["N", 0.8333, 0.1667, 0.0679], ["Ga", 0.0, 0.5, 0.1089], ["Ga", 0.1667, 0.8333, 0.1089], ["Ga", 0.0, 0.0, 0.1089], ["Ga", 0.1667, 0.3333, 0.1089], ["Ga", 0.3333, 0.6667, 0.1089], ["Ga", 0.3333, 0.1667, 0.1089], ["Ga", 0.5, 0.5, 0.1089], ["Ga", 0.6667, 0.8333, 0.1089], ["Ga", 0.5, 0.0, 0.1089], ["Ga", 0.6667, 0.3333, 0.1089], ["Ga", 0.8333, 0.6667, 0.1089], ["Ga", 0.8333, 0.1667, 0.1089], ["N", 0.1667, 0.6667, 0.1223], ["N", 0.3333, 1.0, 0.1223], ["N", 0.1667, 0.1667, 0.1223], ["N", 0.3333, 0.5, 0.1223], ["N", 0.5, 0.8333, 0.1223], ["N", 0.5, 0.3333, 0.1223], ["N", 0.6667, 0.6667, 0.1223], ["N", 0.8333, 1.0, 0.1223], ["N", 0.6667, 0.1667, 0.1223], ["N", 0.8333, 0.5, 0.1223], ["N", 0.0, 0.8333, 0.1223], ["N", 1.0, 0.3333, 0.1223], ["Ga", 0.1667, 0.6667, 0.1634], ["Ga", 0.3333, 1.0, 0.1634], ["Ga", 0.1667, 0.1667, 0.1634], ["Ga", 0.3333, 0.5, 0.1634], ["Ga", 0.5, 0.8333, 0.1634], ["Ga", 0.5, 0.3333, 0.1634], ["Ga", 0.6667, 0.6667, 0.1634], ["Ga", 0.8333, 1.0, 0.1634], ["Ga", 0.6667, 0.1667, 0.1634], ["Ga", 0.8333, 0.5, 0.1634], ["Ga", 0.0, 0.8333, 0.1634], ["Ga", 1.0, 0.3333, 0.1634], ["N", 0.0, 0.5, 0.1768], ["N", 0.1667, 0.8333, 0.1768], ["N", 0.0, 0.0, 0.1768], ["N", 0.1667, 0.3333, 0.1768], ["N", 0.3333, 0.6667, 0.1768], ["N", 0.3333, 0.1667, 0.1768], ["N", 0.5, 0.5, 0.1768], ["N", 0.6667, 0.8333, 0.1768], ["N", 0.5, 0.0, 0.1768], ["N", 0.6667, 0.3333, 0.1768], ["N", 0.8333, 0.6667, 0.1768], ["N", 0.8333, 0.1667, 0.1768], ["Ga", 0.0, 0.5, 0.2178], ["Ga", 0.1667, 0.8333, 0.2178], ["Ga", 0.0, 0.0, 0.2178], ["Ga", 0.1667, 0.3333, 0.2178], ["Ga", 0.3333, 0.6667, 0.2178], ["Ga", 0.3333, 0.1667, 0.2178], ["Ga", 0.5, 0.5, 0.2178], ["Ga", 0.6667, 0.8333, 0.2178], ["Ga", 0.5, 0.0, 0.2178], ["Ga", 0.6667, 0.3333, 0.2178], ["Ga", 0.8333, 0.6667, 0.2178], ["Ga", 0.8333, 0.1667, 0.2178], ["N", 0.1667, 0.6667, 0.2312], ["N", 0.3333, 1.0, 0.2312], ["N", 0.1667, 0.1667, 0.2312], ["N", 0.3333, 0.5, 0.2312], ["N", 0.5, 0.8333, 0.2312], ["N", 0.5, 0.3333, 0.2312], ["N", 0.6667, 0.6667, 0.2312], ["N", 0.8333, 1.0, 0.2312], ["N", 0.6667, 0.1667, 0.2312], ["N", 0.8333, 0.5, 0.2312], ["N", 0.0, 0.8333, 0.2312], ["N", 1.0, 0.3333, 0.2312], ["H", 0.3333, 1.0, 0.2526], ["H", 0.1667, 0.1667, 0.2526], ["H", 0.3333, 0.5, 0.2526], ["H", 0.5, 0.8333, 0.2526], ["H", 0.6667, 0.6667, 0.2526], ["H", 0.6667, 0.1667, 0.2526], ["H", 0.8333, 0.5, 0.2526], ["H", 0.0, 0.8333, 0.2526], ["H", 1.0, 0.3333, 0.2526], ["O", 0.5161, 0.5323, 0.6243], ["Ho", 0.8493, 0.0366, 0.6525], ["O", 0.1183, 0.1673, 0.9138], ["O", 0.1203, 0.2951, 0.9612], ["O", 0.7319, 0.4017, 0.8021], ["O", 0.9671, 0.0058, 0.8505], ["O", 0.6532, 0.8567, 0.9617], ["O", 0.544, 0.4465, 0.7373], ["O", 0.2468, 0.1648, 0.7327], ["O", 0.7134, 0.3029, 0.6845], ["O", 0.0421, 0.5671, 0.8436], ["O", 0.0099, 0.1431, 0.798], ["O", 0.0729, 0.6632, 0.6733], ["Ho", 0.2377, 0.0586, 0.9188], ["Ho", 0.8257, 0.0002, 0.7699], ["Ho", 0.2567, 0.4187, 0.9285], ["O", 0.2386, 0.7701, 0.8019], ["O", 0.8467, 0.1857, 0.6249], ["Ho", 0.3432, 0.0469, 0.7113], ["O", 0.2081, 0.3473, 0.628], ["O", 0.3392, 0.1749, 0.9597], ["Ho", 0.4952, 0.4821, 0.8674], ["O", 0.0989, 0.8182, 0.8584], ["O", 0.8212, 0.1691, 0.9671], ["Ho", 0.2315, 0.2002, 0.6567], ["Ho", 0.1358, 0.2159, 0.8693], ["Ho", 0.1091, 0.8342, 0.7808], ["Ho", 0.02, 0.6297, 0.7187], ["O", 0.157, 0.8195, 0.6254], ["O", 0.8119, 0.6823, 0.9594], ["O", 0.6181, 0.6057, 0.6736], ["Al", 0.9461, 0.3772, 0.8906], ["Al", 0.0088, 0.0014, 0.8151], ["O", 0.173, 0.0107, 0.8141], ["Al", 0.3657, 0.3298, 0.7486], ["O", 0.2589, 0.3767, 0.6847], ["O", 0.9817, 0.4215, 0.7308], ["Ho", 0.1084, 0.3217, 0.7176], ["O", 0.39, 0.3154, 0.7847], ["Al", 0.1524, 0.6718, 0.64], ["O", 0.9785, 0.4827, 0.9609], ["Ho", 0.9152, 0.8274, 0.8784], ["O", 0.4866, 0.6595, 0.8939], ["Al", 0.4141, 0.7489, 0.8754], ["O", 0.7742, 0.186, 0.7619], ["O", 0.0202, 0.5192, 0.6243], ["Ho", 0.2102, 0.3387, 0.7977], ["Ho", 0.9116, 0.4061, 0.7765], ["O", 0.5336, 0.9225, 0.8642], ["Ho", 0.516, 0.1631, 0.6501], ["O", 0.253, 0.4, 0.7526], ["Ho", 0.4565, 0.8981, 0.8181], ["Ho", 0.8737, 0.355, 0.6507], ["O", 0.6716, 0.9832, 0.6822], ["Ho", 0.6169, 0.4314, 0.696], ["O", 0.1479, 0.0068, 0.6831], ["O", 0.5416, 0.0696, 0.7305], ["O", 0.8031, 0.3025, 0.8666], ["O", 0.4932, 0.5028, 0.958], ["Al", 0.4995, 0.8955, 0.6637], ["O", 0.8611, 0.2624, 0.9185], ["O", 0.1124, 0.3878, 0.891], ["O", 0.3556, 0.1681, 0.6261], ["Ho", 0.0179, 0.9696, 0.7191], ["Al", 0.8364, 0.3177, 0.9509], ["O", 0.3424, 0.6782, 0.8406], ["Al", 0.6735, 0.6634, 0.6386], ["O", 0.6911, 0.8282, 0.6292], ["O", 0.2877, 0.6253, 0.9563], ["O", 0.831, 0.6768, 0.6279], ["O", 0.4088, 0.0473, 0.8411], ["O", 0.262, 0.7317, 0.8932], ["Ho", 0.7655, 0.1766, 0.712], ["O", 0.5721, 0.3344, 0.8539], ["O", 0.6899, 0.332, 0.6269], ["Ho", 0.3649, 0.5373, 0.6539], ["O", 0.0029, 0.9842, 0.9632], ["Ho", 0.7495, 0.6198, 0.7568], ["O", 0.9496, 0.6212, 0.7666], ["O", 0.1093, 0.4665, 0.7984], ["O", 0.8677, 0.8801, 0.6822], ["O", 0.4287, 0.2377, 0.6827], ["Ho", 0.0127, 0.8357, 0.6543], ["Al", 0.961, 0.8278, 0.9448], ["Ho", 0.5178, 0.3239, 0.938], ["O", 0.4696, 0.1446, 0.9117], ["O", 0.8158, 0.5965, 0.7165], ["Al", 0.1075, 0.6766, 0.8733], ["O", 0.3036, 0.3619, 0.841], ["Al", 0.591, 0.0641, 0.7651], ["O", 0.0227, 0.0161, 0.6301], ["Ho", 0.9285, 0.0993, 0.938], ["O", 0.4799, 0.0741, 0.7887], ["O", 0.1349, 0.8587, 0.7348], ["Ho", 0.4955, 0.2462, 0.8111], ["Ho", 0.5719, 0.1393, 0.8748], ["O", 0.2337, 0.0913, 0.8744], ["O", 0.3034, 0.6678, 0.6284], ["O", 0.1179, 0.8134, 0.9626], ["Ho", 0.6577, 0.7858, 0.6996], ["O", 0.9186, 0.8653, 0.7899], ["O", 0.8409, 0.8679, 0.9183], ["Ho", 0.1323, 0.6657, 0.935], ["O", 0.9384, 0.1083, 0.731], ["O", 0.0595, 0.837, 0.9141], ["Al", 0.1834, 0.6122, 0.8207], ["O", 0.9837, 0.5538, 0.8979], ["Ho", 0.6302, 0.7083, 0.9337], ["Al", 0.2305, 0.9863, 0.8473], ["O", 0.4553, 0.7323, 0.6781], ["O", 0.407, 0.3767, 0.9055], ["O", 0.7642, 0.8115, 0.7407], ["O", 0.9361, 0.233, 0.6799], ["O", 0.6882, 0.328, 0.9618], ["O", 0.7432, 0.6245, 0.8653], ["Ho", 0.797, 0.4736, 0.8457], ["O", 0.4031, 0.9685, 0.6764], ["O", 0.5302, 0.9848, 0.6296], ["O", 0.6091, 0.9292, 0.7827]]}, "definitions": "The barrier for holes is the channel's valence edge less the insulator's, and that for electrons is the insulator's conduction edge less the channel's. By our own rule, the glass's valence edge passes over one filled level for every 20 anions, which in oxides usually puts it 0.2 to 0.7 eV under the highest, and with nitrogen can put it further. Its conduction edge passes over up to as many empty levels that are spread over fewer than ten atoms.", "run_times": ["r²SCAN and HSE06 on the channel's crystal in our DFT code (4 atoms): 11 s on 16 vCPUs (Intel Xeon).", "melt, quench and vibrations of the glass with PET-MAD, 6 runs (100 atoms): 816 to 1,020 s each on 4 vCPUs (Intel Xeon).", "r²SCAN relaxation of the glass in our DFT code, 6 runs (100 atoms): 86 to 405 s each on 16 vCPUs (AMD EPYC).", "levels of the glass in our DFT code, once with HSE06 and twice with dielectric-dependent PBE0, 6 runs (100 atoms): 172 to 600 s each on 16 vCPUs (AMD EPYC, Intel Xeon).", "melt and quench of the insulator on the channel with PET-MAD, 10 runs (287 atoms): 659 to 1,986 s each on 16 vCPUs (AMD EPYC, Intel Xeon).", "r²SCAN relaxation of the stack in our DFT code, 10 runs (377 atoms): 459 to 1,254 s each on 16 vCPUs (AMD EPYC, Intel Xeon)."]}